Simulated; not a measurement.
{"formula": "CsSH", "space_group": "I4/m", "property": "relaxed structure and formation energy", "method": {"name": "r²SCAN+rVV10", "program": "our DFT code", "known_error": "On compounds with a large volume per atom in our tests, it missed measured formation enthalpies by 0.06 eV per atom and volumes by 1.7% on average. Its competing phases and elements may have used one too. Put on one zero, their energies agreed within 0.13 meV per atom in nine of ten, but about one magnetic run in fifty ended in another state."}, "notes": ["A learned potential took the relaxation's first steps, and DFT finished it. No distortion of lower symmetry was looked for, except any that an order of spins or orbitals brings, so the crystal may be unstable against one.", "The hull is built from a list of measured and predicted phases of these elements, in the same method. Most of those were relaxed by a learned potential and then loosely by DFT, which in a few left the potential's cell as it was.", "The formation energy leaves out zero-point energy, which matters with so much hydrogen.", "A label such as Cs1 counts that element's sites, in the structure's order.", "The formation energy is relative to bcc Cs, H₂ molecules and orthorhombic S₈.", "The gap in r²SCAN+rVV10 is typically 20 to 30% too narrow, by our tests."], "values": {"formation_energy_eV_per_atom": -0.973, "energy_above_hull_meV_per_atom": 0, "cohesive_energy_eV_per_atom": 3.04, "band_gap_eV": 3.81, "gap_is_direct": true, "least_direct_gap_eV": 3.81, "density_g_per_cm3": 3.65, "volume_Å3_per_atom": 25.19, "magnetic_order": "none", "dimensions_of_bonding": 3, "is_polar": false, "nearest_neighbours_Å": {"H–S": 1.36, "Cs–S": 3.62}, "neighbours": {"Cs1": "8 S (4 at 3.64 and 4 at 3.70 Å) [CsS₈ cube]", "Cs2": "8 S (4 at 3.62 and 4 at 3.73 Å) [CsS₈ cube]", "H": "1 S at 1.36 Å, facing 1 S at 2.64 Å (S–H···S 178°)", "S": "1 H at 1.36 Å and 8 Cs at 3.62 to 3.73 Å"}, "lowest_mixture_of_other_formulas": [{"formula": "Cs2S2", "space_group": "Pbam", "share_of_atoms": 0.667, "formation_energy_eV_per_atom": -1.16, "structure_is_by_analogy": true}, {"formula": "H2", "space_group": "I4/mmm", "share_of_atoms": 0.333, "formation_energy_eV_per_atom": -0.004, "structure_is_from": "the Materials Project"}], "energy_above_that_mixture_meV_per_atom": -198}, "measured": ["Measured on CsHS (Pm-3m): formation enthalpy -263 kJ/mol (298 K).", "Measured on CsHS (Pm-3m): formation enthalpy -263.2 kJ/mol, or -0.9093 eV/atom."], "structure": {"cell": {"a": 8.164, "c": 9.072}, "sites": [["Cs", "4d", 0, 0.5, 0.25], ["Cs", "4e", 0, 0, 0.2317], ["H", "8h", 0.2592, 0.418, 0], ["S", "8h", 0.2519, 0.7415, 0]], "relaxed_in": "r²SCAN+rVV10", "before_relaxation": {"source": "a calculated one from the Materials Project", "space_group": "I4/m", "cell": {"a": 8.31, "c": 9.163}, "sites": [["Cs", "4d", 0, 0.5, 0.25], ["Cs", "4e", 0, 0, 0.2328], ["H", "8h", 0.2582, 0.4139, 0], ["S", "8h", 0.2513, 0.7418, 0]]}}, "notes_on_the_results": {"notes": ["The Cs₂S₂ in the mixture lies 13 meV per atom below a measured form, which is in space group Immm (COD 1529661).", "Only estimates put some other structures of this formula higher, so one may still be lower. They rest partly on a stored DFT result in VASP's r²SCAN, shifted by a fit to the scale of our DFT code's r²SCAN+rVV10, and partly on a structure that a learned potential relaxed, and DFT didn't. The nearest are in space groups P2_1/m and Pmc2_1, and are estimated to lie about 30 and 115 meV per atom higher.", "The relaxed crystal is itself among the listed phases, one from the Materials Project, and the Materials Project or the COD lists a sample in its space group.", "No moments survive from a start with parallel spins.", "The band gap is direct, at Γ."]}, "run_times": {"relaxation_and_ground_state": ["Our DFT code, r²SCAN+rVV10 single point, 2 runs (12 atoms): 8 s (3×3×3 k-mesh, spin-polarised) and 8 s (5×5×5 k-mesh) on 4 vCPUs (AMD EPYC).", "Our DFT code, r²SCAN+rVV10 relaxation (12 atoms, 3×3×3 k-mesh, 5 steps): 9 s on 4 vCPUs (AMD EPYC).", "Our DFT code, r²SCAN+rVV10 single point with band energies (12 atoms, 3×3×3 k-mesh, bands at 44 k-points): 5 s on 16 vCPUs (AMD EPYC).", "Our DFT code, r²SCAN+rVV10 single point with band energies (12 atoms, 3×3×3 k-mesh, bands at 3 k-points): 7 s on 4 vCPUs (AMD EPYC).", "Together these used 3.5 vCPU-minutes."]}}